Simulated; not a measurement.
{"series": "The ions of IrFₙCl, in the gas", "what_changes": "the number of F ligands, n", "about": "These values are gathered from the members' own records, and the series may have further members that aren't given here. A pair of members is compared in the methods that have both. The methods disagree on it if two put it in opposite orders, each by more than any stated margin, and it's otherwise too close to tell if one is within that margin. Signs are counted likewise. A percentage is null where the mean size is within the margin. Agreement between methods doesn't show that they're right.", "quantities": [{"quantity": "the vertical ionisation energy, in eV", "methods_and_checks": ["Single points in PySCF, in a triple-zeta basis with diffuse functions (quadruple zeta for CCSD(T)), on ωB97X-D3(BJ) structures, with a shared spin–orbit shift and, unless the value is vertical, zero-point energy. A member may never have been made. The check that follows covers only the members that are marked as within it. On 24 measured vertical ionisation energies of transition metals' compounds (d⁰ and d¹⁰ halides and oxides, metallocenes and two carbonyls), ωB97M-V is off by a mean of 0.22 eV (2.3%), which passes the limit of 5% that was set beforehand, as do its trends."], "members": [{"member": "IrCl", "note": "The lowest state of IrCl⁺ at the neutral's structure differs from the neutral's by more than one electron's orbital, so a spectrum's first strong band may be another's.", "ωB97M-V": 9.13, "PBE0-D3(BJ)": 9.03, "r²SCAN-D4": 9.11, "B2GP-PLYP-D3(BJ)": 9.12, "CCSD(T)": 9.08}, {"member": "IrFCl", "ωB97M-V": 10.33, "PBE0-D3(BJ)": 10.07, "r²SCAN-D4": 10.01, "B2GP-PLYP-D3(BJ)": 10.2, "CCSD(T)": 10.24}, {"member": "IrF2Cl", "ωB97M-V": 10.62, "PBE0-D3(BJ)": 10.42, "r²SCAN-D4": 10.14, "B2GP-PLYP-D3(BJ)": 10.41, "CCSD(T)": 10.52}, {"member": "IrF3Cl", "ωB97M-V": 12.01, "PBE0-D3(BJ)": 11.69, "r²SCAN-D4": 11.47, "B2GP-PLYP-D3(BJ)": 11.98, "CCSD(T)": 11.91}], "agreement": {"margin": 0.05, "all methods": {"on_each_member's_sign": {"agree": 4, "disagree": 0}, "on_each_pair's_order": {"agree": 6, "disagree": 0}}, "PBE0-D3(BJ) against ωB97M-V": {"on_each_member's_sign": {"agree": 4, "disagree": 0}, "on_each_pair's_order": {"agree": 6, "disagree": 0}, "mean_difference": -0.22, "mean_absolute_difference_as_percent_of_the_mean_size": 2.1, "mean_absolute_difference_in_changes_between_members_as_percent_of_their_mean_size": 8.1}, "r²SCAN-D4 against ωB97M-V": {"on_each_member's_sign": {"agree": 4, "disagree": 0}, "on_each_pair's_order": {"agree": 6, "disagree": 0}, "mean_difference": -0.34, "mean_absolute_difference_as_percent_of_the_mean_size": 3.2, "mean_absolute_difference_in_changes_between_members_as_percent_of_their_mean_size": 19.3}, "B2GP-PLYP-D3(BJ) against ωB97M-V": {"on_each_member's_sign": {"agree": 4, "disagree": 0}, "on_each_pair's_order": {"agree": 6, "disagree": 0}, "mean_difference": -0.095, "mean_absolute_difference_as_percent_of_the_mean_size": 0.9, "mean_absolute_difference_in_changes_between_members_as_percent_of_their_mean_size": 7.8}, "CCSD(T) against ωB97M-V": {"on_each_member's_sign": {"agree": 4, "disagree": 0}, "on_each_pair's_order": {"agree": 6, "disagree": 0}, "mean_difference": -0.085, "mean_absolute_difference_as_percent_of_the_mean_size": 0.8, "mean_absolute_difference_in_changes_between_members_as_percent_of_their_mean_size": 1.8}}}, {"quantity": "the adiabatic ionisation energy, in eV", "methods_and_checks": ["Single points in PySCF, in a triple-zeta basis with diffuse functions (quadruple zeta for CCSD(T)), on ωB97X-D3(BJ) structures, with a shared spin–orbit shift and, unless the value is vertical, zero-point energy. A member may never have been made. Each ion has the lowest form that any start reached. Other isomers weren't searched for, and may lie lower. The check that follows covers only the members that are marked as within it. On 23 measured adiabatic ionisation energies of transition metals' compounds (small oxides, carbonyls, Cp compounds and three monofluorides), ωB97M-V is off by a mean of 0.22 eV (2.9%), which passes the limit of 5% that was set beforehand, as do its trends."], "members": [{"member": "IrCl", "ωB97M-V": 9.02, "PBE0-D3(BJ)": 8.96, "r²SCAN-D4": 9.05, "B2GP-PLYP-D3(BJ)": 9.09, "CCSD(T)": 9.03}, {"member": "IrFCl", "ωB97M-V": 10.28, "PBE0-D3(BJ)": 10.02, "r²SCAN-D4": 9.97, "B2GP-PLYP-D3(BJ)": 10.16, "CCSD(T)": 10.21}, {"member": "IrF2Cl", "note": "The doublet of IrF2Cl⁺ lies too close to its quartet to be sure of its spin.", "ωB97M-V": 10.5, "PBE0-D3(BJ)": 10.3, "r²SCAN-D4": 10.06, "B2GP-PLYP-D3(BJ)": 10.32, "CCSD(T)": 10.45}, {"member": "IrF3Cl", "note": "The methods disagree on the spin of IrF3Cl⁺: the triplet is lower in PBE0-D3(BJ) and r²SCAN-D4, by up to 0.15 eV. The relaxed IrF3Cl⁺ is taken as the singlet in every method. The methods disagree on the spin of IrF3Cl⁺: the quintet is lower in r²SCAN-D4, by up to 0.14 eV. The relaxed IrF3Cl⁺ is taken as the singlet in every method.", "ωB97M-V": 11.44, "PBE0-D3(BJ)": 11.41, "r²SCAN-D4": 11.36, "B2GP-PLYP-D3(BJ)": 11.33, "CCSD(T)": 11.45}], "agreement": {"margin": 0.05, "all methods": {"on_each_member's_sign": {"agree": 4, "disagree": 0}, "on_each_pair's_order": {"agree": 6, "disagree": 0}}, "PBE0-D3(BJ) against ωB97M-V": {"on_each_member's_sign": {"agree": 4, "disagree": 0}, "on_each_pair's_order": {"agree": 6, "disagree": 0}, "mean_difference": -0.137, "mean_absolute_difference_as_percent_of_the_mean_size": 1.3, "mean_absolute_difference_in_changes_between_members_as_percent_of_their_mean_size": 11.1}, "r²SCAN-D4 against ωB97M-V": {"on_each_member's_sign": {"agree": 4, "disagree": 0}, "on_each_pair's_order": {"agree": 6, "disagree": 0}, "mean_difference": -0.2, "mean_absolute_difference_as_percent_of_the_mean_size": 2.1, "mean_absolute_difference_in_changes_between_members_as_percent_of_their_mean_size": 21.9}, "B2GP-PLYP-D3(BJ) against ωB97M-V": {"on_each_member's_sign": {"agree": 4, "disagree": 0}, "on_each_pair's_order": {"agree": 6, "disagree": 0}, "mean_difference": -0.085, "mean_absolute_difference_as_percent_of_the_mean_size": 1.2, "mean_absolute_difference_in_changes_between_members_as_percent_of_their_mean_size": 10.2}, "CCSD(T) against ωB97M-V": {"on_each_member's_sign": {"agree": 4, "disagree": 0}, "on_each_pair's_order": {"agree": 6, "disagree": 0}, "mean_difference": -0.025, "mean_absolute_difference_as_percent_of_the_mean_size": 0.3, "mean_absolute_difference_in_changes_between_members_as_percent_of_their_mean_size": 4.0}}}, {"quantity": "the adiabatic electron affinity, in eV", "methods_and_checks": ["Single points in PySCF, in a triple-zeta basis with diffuse functions (quadruple zeta for CCSD(T)), on ωB97X-D3(BJ) structures, with a shared spin–orbit shift and, unless the value is vertical, zero-point energy. A member may never have been made. Each ion has the lowest form that any start reached. Other isomers weren't searched for, and may lie lower. The check that follows covers only the members that are marked as within it. On 36 measured adiabatic electron affinities of transition metals' compounds (mostly oxides and carbonyls, with only two halides), ωB97M-V is off by a mean of 0.20 eV (9.8%), which passes the limit of 12% that was set beforehand, as do its trends."], "members": [{"member": "IrCl", "note": "The spin–orbit shift, which is only rough for a transition metal's ions, is 0.16 eV for this value. The doublet of IrCl⁻ lies too close to its quartet to be sure of its spin.", "ωB97M-V": 1.75, "PBE0-D3(BJ)": 1.84, "r²SCAN-D4": 1.94, "B2GP-PLYP-D3(BJ)": 1.87, "CCSD(T)": 1.99}, {"member": "IrFCl", "ωB97M-V": 2.77, "PBE0-D3(BJ)": 2.73, "r²SCAN-D4": 2.68, "B2GP-PLYP-D3(BJ)": 2.84, "CCSD(T)": 2.86}, {"member": "IrF2Cl", "note": "The methods disagree on the spin of IrF2Cl⁻: the quartet is lower in r²SCAN-D4, by up to 0.10 eV. The relaxed IrF2Cl⁻ is taken as the doublet in every method.", "ωB97M-V": 3.2, "PBE0-D3(BJ)": 2.98, "r²SCAN-D4": 2.83, "B2GP-PLYP-D3(BJ)": 3.11, "CCSD(T)": 3.16}, {"member": "IrF3Cl", "ωB97M-V": 4.47, "PBE0-D3(BJ)": 4.2, "r²SCAN-D4": 3.91, "B2GP-PLYP-D3(BJ)": 4.35, "CCSD(T)": 4.45}], "agreement": {"margin": 0.05, "all methods": {"on_each_member's_sign": {"agree": 4, "disagree": 0}, "on_each_pair's_order": {"agree": 6, "disagree": 0}}, "PBE0-D3(BJ) against ωB97M-V": {"on_each_member's_sign": {"agree": 4, "disagree": 0}, "on_each_pair's_order": {"agree": 6, "disagree": 0}, "mean_difference": -0.11, "mean_absolute_difference_as_percent_of_the_mean_size": 5.1, "mean_absolute_difference_in_changes_between_members_as_percent_of_their_mean_size": 14.7}, "r²SCAN-D4 against ωB97M-V": {"on_each_member's_sign": {"agree": 4, "disagree": 0}, "on_each_pair's_order": {"agree": 6, "disagree": 0}, "mean_difference": -0.207, "mean_absolute_difference_as_percent_of_the_mean_size": 9.9, "mean_absolute_difference_in_changes_between_members_as_percent_of_their_mean_size": 29.5}, "B2GP-PLYP-D3(BJ) against ωB97M-V": {"on_each_member's_sign": {"agree": 4, "disagree": 0}, "on_each_pair's_order": {"agree": 6, "disagree": 0}, "mean_difference": -0.005, "mean_absolute_difference_as_percent_of_the_mean_size": 3.3, "mean_absolute_difference_in_changes_between_members_as_percent_of_their_mean_size": 10.2}, "CCSD(T) against ωB97M-V": {"on_each_member's_sign": {"agree": 4, "disagree": 0}, "on_each_pair's_order": {"agree": 6, "disagree": 0}, "mean_difference": 0.0675, "mean_absolute_difference_as_percent_of_the_mean_size": 3.2, "mean_absolute_difference_in_changes_between_members_as_percent_of_their_mean_size": 11.1}}}, {"quantity": "the peak of the total cross section for ionisation by electrons, in Å²", "methods_and_checks": ["The binary-encounter-Bethe (BEB) model, on PySCF's Hartree–Fock orbitals with its threshold moved to DFT's ionisation energy, or on G₀W₀'s levels from ωB97X-D3(BJ). Both have core potentials beyond Ne. On 1 measured peak cross section of a transition metal's compound, BEB on Hartree–Fock's levels is off by 0.30 Å² (2.0%), but that is too few to judge."], "members": [{"member": "IrCl", "BEB on Hartree–Fock's levels": 9.42, "BEB on G₀W₀'s levels": 11.0}, {"member": "IrFCl", "BEB on Hartree–Fock's levels": 8.4, "BEB on G₀W₀'s levels": 10.0}, {"member": "IrF2Cl", "BEB on Hartree–Fock's levels": 9.16, "BEB on G₀W₀'s levels": 11.3}, {"member": "IrF3Cl", "BEB on Hartree–Fock's levels": 9.24, "BEB on G₀W₀'s levels": 11.5}], "agreement": {"BEB on G₀W₀'s levels against BEB on Hartree–Fock's levels": {"on_each_member's_sign": {"agree": 4, "disagree": 0}, "on_each_pair's_order": {"agree": 4, "disagree": 2}, "mean_difference": 1.9, "mean_absolute_difference_as_percent_of_the_mean_size": 20.9, "mean_absolute_difference_in_changes_between_members_as_percent_of_their_mean_size": 82.2}}}, {"quantity": "the mean static electronic polarisability, in Å³", "methods_and_checks": ["ωB97M-V without its VV10 term, in PySCF, with all electrons in x2c-TZVPPall and diffuse functions. The polarisability is the electronic part alone, from the dipole in small static fields. The check that follows covers only the members that are marked as within it. On 16 measured polarisabilities (of hydrides, halides, three metallocenes and OsO4), ωB97M-V is off by a mean of 0.31 Å³ (3.6%), which passes the limit of 6% that was set beforehand, as do its trends."], "members": [{"member": "IrCl", "ωB97M-V": 8.21}, {"member": "IrFCl", "ωB97M-V": 7.59}, {"member": "IrF2Cl", "ωB97M-V": 7.75}, {"member": "IrF3Cl", "ωB97M-V": 8.68}]}]}